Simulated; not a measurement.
{"formula": "C6H8CdN10S2", "space_group": "P2_1/c", "property": "band gap under pressure", "method": {"name": "r²SCAN+rVV10, from cells of slightly less and more volume with the shape and atoms relaxed, at 0 K", "program": "dft", "known_error": "In our tests of r²SCAN on nine mostly stiff crystals without moments, the gap's dE/d ln V was on average 1.0 eV from the measured one and its dE/dP 7 meV per GPa, though a soft crystal's error per GPa can be many times that."}, "notes": ["Its molecules, chains or layers are only weakly bound to one another, so the modulus, and any slope per GPa, is rough.", "The remaining notes are on the crystal's structure and ground state.", "The gap in r²SCAN+rVV10 is typically 20 to 30% too narrow, by our tests."], "caution": "Some of these results are doubtful; see the notes after them.", "values": {"gap_slope_with_pressure_meV_per_GPa": -42.6, "gap_slope_with_log_volume_eV": 0.72, "least_direct_gap_slope_with_log_volume_eV": 0.66, "hydrostatic_bulk_modulus_GPa": 17.0}, "structure": {"cell": {"a": 9.78, "b": 5.633, "c": 13.561, "beta": 124.57}, "sites": [["Cd", "2a", 0, 0, 0], ["C", "4e", 0.0687, 0.0034, 0.6451], ["C", "4e", 0.3529, 0.2142, 0.5815], ["C", "4e", 0.481, 0.0093, 0.8789], ["N", "4e", 0.1056, 0.6748, 0.1207], ["N", "4e", 0.2722, 0.0876, 0.0661], ["N", "4e", 0.3723, 0.5996, 0.8637], ["N", "4e", 0.377, 0.6007, 0.5905], ["N", "4e", 0.4914, 0.7322, 0.3843], ["H", "4e", 0.3318, 0.6469, 0.9157], ["H", "4e", 0.3085, 0.0339, 0.5719], ["H", "4e", 0.371, 0.1087, 0.8535], ["H", "4e", 0.2738, -0.1189, 0.2766], ["S", "4e", 0.0245, 0.2512, 0.1843]], "relaxed_in": "r²SCAN+rVV10", "starting_structure": "a measured one from the Crystallography Open Database"}, "ground_state": {"method": "r²SCAN+rVV10", "program": "dft", "energy_above_hull_meV_per_atom": 287, "band_gap_eV": 4.45, "magnetic_order": "none"}, "notes_on_the_results": {"notes": ["With 2% less and more volume (steps of 0.02 in ln V), and the shape and atoms relaxed, the pressure changes by +0.37 and −0.31 GPa, which is a bulk modulus of 17.0 GPa. Each 1% of volume changes a by 0.06%, b by 0.23% and c by 0.57%, and the angles too.", "The r²SCAN+rVV10 gap changes by −14 meV when squeezed and by +15 meV when stretched, so dE/d ln V is 0.72 eV and dE/dP is −42.6 meV per GPa.", "The least direct gap changes by −13 meV when squeezed and by +13 meV when stretched, so its dE/d ln V is 0.66 eV and its dE/dP is −39.0 meV per GPa.", "A slope of under 1 eV in the volume is within the method's error, so even its sign is unsure.", "The remaining notes are on the crystal's structure and ground state.", "Its volume ends 7% smaller than in the measured structure from which it began. The calculation leaves out thermal and zero-point expansion."]}, "run_times": {"this_property": ["r²SCAN+rVV10 relaxation in a fixed cell, 9 runs (54 atoms, 72 k-points): from 23 s (1 step) to 80 s (9 steps) on 16 vCPUs (AMD EPYC), summing to 7.1 min.", "r²SCAN+rVV10 single point with band energies, 3 runs (54 atoms, 18 k-points, bands at 36 k-points): 17 to 18 s each on 16 vCPUs (AMD EPYC), summing to 52 s.", "Together these used 2.1 vCPU-hours."]}}